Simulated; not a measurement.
{"step": "CH2C(CH)O* + O* → CH2C(C)O* + OH*", "face": "Ru(10-11)", "about": "Part of a network of reactions for the thermal atomic layer deposition of Ru on itself. The slab was cut from the crystal at rev-vdW-DF2's lattice (a = 2.711, c = 4.276 Å), and is 6.5 Å thick, with its lowest 50% of atoms held. In rev-vdW-DF2 its surface energy is 10% above that of the lowest face that was tried, (0001). In rev-vdW-DF2's tests of this slab with Cl, CO and an adatom, a finer k-mesh than the energies' moved an energy of adsorption by up to 0.02 eV (1.0%), a wider cell (where the site was the same) by 0.008 eV (0.4%), and more held layers by 0.09 eV (4.8%), where the percentages are of those energies' mean size.", "method": "Plane-wave PAW DFT in our DFT code. rev-vdW-DF2 made the structures and vibrations, from starts that learned potentials proposed, and r²SCAN+rVV10, optB88-vdW and RPBE are single points on those structures. optB88-vdW is close kin to rev-vdW-DF2, so their agreement shows little, and RPBE has no dispersion, so it binds large fragments too weakly. A star marks what is adsorbed. Each fragment is alone in its cell on a clean face, where a film that grows is crowded and rough. Energies are electronic, with no zero-point energy unless they say so. The slab is Ru56, with its lowest 28 atoms held, in a cell of 0.93 nm² by 22.5 Å, with a dipole correction. Its k-mesh is 2×2 shifted for structures and 3×3 for energies, which are extrapolated from a Gaussian smearing of 0.2 eV. Each energy had a search for lower electronic states. rev-vdW-DF2's also tested for a magnet, and the other methods have spin only where it found one. Wavenumbers are with the slab held still, so by the reduced mass the stretch of a bond to one of its atoms is too low, by up to about half where that atom is much the lighter. Reactants and products are each at their lowest found, and apart, from runs that aren't among those timed here. Atoms count as bonded within 1.22 times the sum of their covalent radii plus 0.1 Å, and hollows of different stacking aren't told apart.", "search": "The learned potential PET-MAD began 18 scans and 40 guesses with the bonds half made, and refined the lowest, which it also tried at 24 other places. Another learned potential climbed from 32 copies of the lowest tops. DFT tried 3 of the lowest paths, and a lower one may exist. Moves between sites and conformers are taken to be faster than the step. One calculator jumped between all these structures, which is the likely cause of any warning on its trajectory's energy.", "known_errors": ["Against 15 barriers of small molecules on Ru, Rh, Ir and NiAl, derived from measurements (three are those of functionals that match molecular beams, one of them RPBE), the mean absolute error was 0.41 eV (46% of the mean size) in rev-vdW-DF2, 0.50 (55%) in r²SCAN+rVV10, 0.35 (39%) in optB88-vdW and 0.16 (18%) in RPBE. On average rev-vdW-DF2 put the 7 from the gas 0.56 eV (77%) too low, the 5 splittings on the surface 0.29 eV (31%) too low and the 3 recombinations 0.28 eV (22%) too high. In rev-vdW-DF2, 29 differences between them of over 0.2 eV (0.87 on average) were 58% off, and 86% had the right sign. So rev-vdW-DF2 missed our pass mark (0.2 eV and 25%, with differences under 50% off and 85% right in sign). RPBE met it. Trends between faces are barely tested. No measured case had a halogen, a precursor or a large ligand, or was on Mo or a silicide.", "A random 162 steps were searched again on PET-MAD alone, about three times as hard and from another seed. In rev-vdW-DF2 its top was over 0.1 eV lower (about 14% of a typical barrier) in 24, and that much higher in 11. Only 10 of the lower ones were converged saddles that lead to the products, and those were at most 0.5 eV lower.", "As a test of the program alone, VASP made r²SCAN+rVV10 single points on the same structures for 1099 steps of smaller fragments without spin. Its barriers differed from our DFT code's by a mean 0.004 eV (0.6% of their mean size), and by at most 0.03."], "outcome": "The top is a saddle that was converged on DFT's forces, with a negative curvature along its mode. DFT relaxations from its two sides gave the structures before and after it. Those could stop at 0.05 eV/Å, so either may be a shelf and no true minimum.", "top_above_the_reactants_eV": {"rev-vdW-DF2": 1.36, "r²SCAN+rVV10": 1.44, "optB88-vdW": 1.37, "RPBE": 1.42, "range": "0.08 eV, 6% of their mean size (0.08 eV without RPBE)"}, "reaction_energy_eV": {"rev-vdW-DF2": 0.1, "r²SCAN+rVV10": -0.03, "optB88-vdW": 0.21, "RPBE": 0.22, "range": "0.25 eV, 179% of their mean size (0.24 eV without RPBE)", "signs": "too near zero to tell"}, "rates": {"about": "By transition-state theory, at kT/h over the highest in free energy of the top and the two sides, with no tunnelling, diffusion or count of equivalent paths. Where two fragments meet, a constant is per site, and is to be multiplied by both coverages. The adsorbate's atoms vibrate harmonically on a rigid slab, with imaginary modes and those under 50 cm⁻¹ raised to that, which understates the entropy of what is loosely bound.", "°C": [200, 300, 400], "forward": {"rev-vdW-DF2_zero_point_change_to_the_top_eV": -0.13, "rev-vdW-DF2_prefactor_over_the_top_at_300_°C_per_s": "7.1e+12", "log10_rate_constant_per_s": {"rev-vdW-DF2": [-0.3, 2.0, 3.7], "r²SCAN+rVV10": [-1.2, 1.3, 3.1], "optB88-vdW": [-0.4, 2.0, 3.6], "RPBE": [-0.9, 1.5, 3.3], "range": [0.9, 0.7, 0.6], "range_without_RPBE": [0.9, 0.7, 0.6]}}, "backward": {"rev-vdW-DF2_zero_point_change_to_the_top_eV": -0.13, "rev-vdW-DF2_prefactor_over_the_top_at_300_°C_per_s": "2.8e+12", "log10_rate_constant_per_s": {"rev-vdW-DF2": [0.4, 2.5, 3.9], "r²SCAN+rVV10": [-1.9, 0.6, 2.4], "optB88-vdW": [1.5, 3.4, 4.7], "RPBE": [1.0, 3.0, 4.4], "range": [3.4, 2.8, 2.3], "range_without_RPBE": [3.4, 2.8, 2.3]}}}, "in_rev-vdW-DF2": {"apart": {"CH2C(CH)O*": "C to 2 Ru; C to 1 Ru (×2); O to 2 Ru", "O*": "O to 3 Ru", "CH2C(C)O*": "C to 4 Ru; C to 1 Ru (×2); O to 2 Ru", "OH*": "O to 3 Ru"}, "along_the_path": {"before": {"eV_against_the_top_on_the_structures_mesh": -0.79, "parting_C1–H2_Å": 1.1, "forming_H2–O8_Å": 2.35, "bonded": "C to 2 Ru (×2); C to 1 Ru; O to 2 Ru (×2)"}, "top": {"eV_against_the_top_on_the_structures_mesh": 0.0, "parting_C1–H2_Å": 1.4, "forming_H2–O8_Å": 1.22, "bonded": "C to 2 Ru (×2); C to 1 Ru; O to 2 Ru (×2)"}, "after": {"eV_against_the_top_on_the_structures_mesh": -0.26, "parting_C1–H2_Å": 2.14, "forming_H2–O8_Å": 0.99, "bonded": "C to 2 Ru (×2); C to 1 Ru; O to 2 Ru (×2)"}}, "at_the_top": {"bonds_to_the_slab_Å": {"C1–Ru(s)": [2.02, 2.03], "C3–Ru(s)": [2.35, 2.53], "C4–Ru(s)": [2.26], "O7–Ru(s)": [2.09, 2.21], "O8–Ru(s)": [2.0, 2.0]}, "own_bonds_Å": {"C1–H2": 1.4, "C1–C3": 1.43, "C3–C4": 1.47, "C4–H5": 1.1, "C4–H6": 1.1, "C3–O7": 1.38, "H2–O8": 1.22}, "bader_charge_e": -1.57, "bader_charges_e": {"C1": -0.5, "H2": 0.44, "C3": 0.45, "C4": -0.16, "H5": 0.04, "H6": 0.05, "O7": -0.99, "O8": -0.9}, "work_function_eV": {"clean": 5.2, "with_it": 5.15}, "d_band_centre_of_the_bonded_atoms_when_clean_eV": -1.38, "largest_move_of_a_slab_atom_Å": 0.12, "wavenumbers_cm-1": "1398i 151 201 253 323 334 374 410 448 514 538 596 626 644 844 918 970 1070 1123 1231 1289 1385 2964 3045", "structure_Å": "C1 0.00 0.00 1.38; H2 0.04 -1.36 1.67; C3 0.78 1.16 1.67; C4 2.21 1.17 2.04; H5 2.54 0.25 2.53; H6 2.51 2.08 2.58; O7 0.19 2.39 1.52; O8 -0.02 -2.55 1.41; Ru(s) 1.13 -0.07 -0.31; Ru(s) -1.57 -0.06 0.10; Ru(s) 1.13 2.69 -0.32; Ru(s) 3.37 1.29 0.11; Ru(s) -1.50 2.66 0.11; Ru(s) 1.14 -2.79 -0.20; Ru(s) -1.52 -2.79 0.10"}}, "run_times": ["a search for a fragment's poses with the learned potential PET-MAD (63 atoms): 530 s on 16 vCPUs (Intel Xeon).", "a search for a step's saddles with the learned potential PET-MAD (64 atoms): 1,090 s on 16 vCPUs (AMD EPYC).", "rev-vdW-DF2 search for a saddle and its ends in our DFT code, with the learned potential PET-MAD choosing the steps (64 atoms): 471 s on 16 vCPUs (AMD EPYC).", "rev-vdW-DF2 relaxation of a slab in our DFT code (56 atoms): 27 s on 16 vCPUs (AMD EPYC).", "rev-vdW-DF2 single point on a slab in our DFT code, with a search for lower electronic states, 3 runs (56 to 64 atoms): 19 to 231 s each on 16 vCPUs (AMD EPYC).", "r²SCAN+rVV10 single point on a slab in our DFT code, with a search for lower electronic states, 2 runs (56 to 64 atoms): 134 to 147 s each on 16 vCPUs (AMD EPYC).", "optB88-vdW single point on a slab in our DFT code, with a search for lower electronic states, 2 runs (56 to 64 atoms): 45 to 60 s each on 16 vCPUs (AMD EPYC).", "RPBE single point on a slab in our DFT code, with a search for lower electronic states, 2 runs (56 to 64 atoms): 31 to 65 s each on 16 vCPUs (AMD EPYC, Intel Xeon).", "searches for saddles and their ends with a learned potential, and not DFT (64 atoms): 14 s on one shared H100.", "rev-vdW-DF2 force constants of an adsorbate by finite differences in our DFT code, 2 runs (64 atoms): 277 to 1,243 s each on 16 vCPUs (AMD EPYC, Intel Xeon)."]}